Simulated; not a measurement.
{"material": "amorphous Zr₇₀B₃₀", "nominal_atomic_percent": {"B": 30.0, "Zr": 70.0}, "how_its_cells_were_made": "The learned potential PET-MAD-S 1.6 cooled 6 melts of about 100 atoms (starting temperature 3700 to 3900 K) at 100 to 110 K/ps, with its pressure corrected to DFT's, to 45% of their starting temperature, and then to 300 K in a few ps. VASP, in r²SCAN at one k-point, without spin, then relaxed each glass's atoms and volume at 0 K. So fast a quench leaves more disorder than a real glass has, and the composition may really crystallise or unmix.", "cell": "Number 4 of 6. One cell's values scatter about the glass's.", "atoms_in_the_cell": {"B": 30, "Zr": 70}, "structure": {"method": "A learned potential's quench, relaxed in r²SCAN by VASP.", "cubic_cell_side_angstrom": 12.177, "positions_angstrom": {"B": [[8.2, 5.65, 0.86], [9.49, 9.82, 9.77], [3.42, 8.02, 11.8], [11.69, 11.35, 3.59], [2.01, 6.12, 2.39], [5.23, 4.58, 8.34], [10.34, 11.44, 9.67], [2.84, 0.53, 0.78], [8.02, 2.94, 7.12], [5.55, 11.78, 8.98], [10.44, 8.93, 6.39], [0.97, 3.16, 7.77], [9.56, 2.38, 6.45], [9.29, 4.99, 2.07], [6.07, 1.14, 3.28], [7.32, 4.72, 11.84], [1.59, 11.1, 7.78], [6.52, 2.62, 4.03], [7.98, 6.11, 5.78], [2.32, 1.41, 2.1], [11.96, 8.14, 6.53], [4.27, 3.51, 7.33], [4.69, 8.45, 7.78], [4.88, 4.62, 1.34], [11.79, 2.7, 0.05], [10.09, 8.36, 10.56], [1.33, 2.14, 9.12], [6.39, 6.59, 5.26], [7.07, 11.98, 8.14], [11.71, 7.98, 11.18]], "Zr": [[7.22, 2.18, 11.46], [9.72, 11.13, 2.07], [10.67, 8.89, 3.69], [11.23, 10.23, 11.75], [0.56, 5.91, 7.51], [6.26, 4.21, 5.99], [10.24, 0.64, 4.82], [3.82, 6.09, 6.85], [3.07, 5.53, 0.3], [0.31, 5.11, 0.02], [4.59, 6.99, 9.84], [10.02, 7.27, 0.76], [4.43, 5.56, 3.45], [3.01, 11.04, 5.54], [4.47, 1.74, 5.04], [2.21, 8.65, 7.2], [8.28, 9.4, 0.01], [1.74, 3.67, 2.68], [10.93, 2.89, 2.29], [5.09, 3.98, 11.07], [5.91, 6.7, 0.68], [3.54, 8.28, 2.13], [2.38, 10.37, 12.17], [9.29, 7.79, 8.16], [10.86, 6.16, 9.89], [5.97, 2.03, 8.46], [11.96, 0.99, 7.45], [7.95, 6.6, 3.3], [11.62, 3.27, 9.72], [5.32, 9.63, 11.86], [4.44, 2.35, 1.78], [1.9, 2.32, 11.64], [4.46, 0.52, 11.11], [9.52, 4.72, 7.38], [8.86, 3.82, 4.52], [8.4, 1.51, 2.55], [0.33, 0.31, 1.5], [0.83, 7.87, 1.16], [8.01, 8.66, 5.57], [9.13, 1.52, 8.73], [0.76, 12.06, 9.93], [7.64, 4.3, 9.37], [6.46, 9.06, 2.57], [2.69, 4.18, 9.15], [1.59, 7.12, 4.63], [3.06, 1.06, 7.93], [6.53, 6.82, 7.67], [5.55, 10.78, 6.74], [10.4, 6.6, 5.47], [1.35, 0.94, 4.39], [1.4, 10.05, 3.22], [9.18, 10.87, 7.47], [4.0, 11.61, 2.64], [7.03, 3.92, 1.95], [11.67, 3.48, 5.61], [6.72, 9.47, 9.12], [11.51, 5.72, 2.97], [7.29, 11.27, 4.02], [9.66, 4.12, 11.92], [0.0, 10.53, 5.87], [11.8, 9.38, 8.81], [10.21, 0.95, 11.73], [7.94, 6.81, 10.73], [7.83, 11.7, 10.43], [3.56, 10.26, 9.25], [6.61, 11.98, 1.18], [7.36, 1.12, 5.88], [4.72, 8.35, 5.08], [2.36, 3.77, 5.89], [1.67, 7.38, 10.22]]}}, "density": {"method": "The volume that VASP's r²SCAN gave after the learned potential's quench.", "known_error": "Against 31 measured amorphous metals it was 3% high on average, and its root-mean-square error in a change was 9%.", "g_per_cm3": 6.17}, "resistivity": {"method": "Calculated by the Kubo–Greenwood formula, in r²SCAN without spin, by our plane-wave PAW DFT code, at 500 eV on a shifted 3×3×3 mesh. The formula's delta function is broadened to a half-width of 0.1 eV at 1/e of its height. The conductivity is averaged over the axes. The structure is VASP's relaxed one, with no thermal motion, so the temperature enters only by the Fermi function. Spin–orbit coupling, localisation beyond the cell, and a real sample's impurities, voids and surfaces are left out.", "known_error": "It narrowly missed our bar on 93 measured amorphous metals with under 40% of Mn, Fe and Co. It was about 10% low on average, and the root-mean-square error of the logarithm was 26% (32% among films), against 53% for one constant. By a split made afterwards, the 71 that are based on transition metals give 21% against 28%, with 83% of clearly different pairs in the right order, where our bar is 85%. All ten that measure over 300 µΩ cm came out at 0.4 to 0.7 of that. Only one of the 93 held nitrogen, and none was a boride or phosphide of an early transition metal.", "at_300_k_microohm_cm": 176.0, "at_other_broadenings_microohm_cm": {"0.05 eV": 183.0, "0.2 eV": 173.0, "0.4 eV": 173.0}, "notes_on_the_results": {"cautions": ["Among the checked alloys that were calculated at 100 to 200 µΩ cm, one constant did as well as this method (22%), so a small difference from another such alloy may not be real."]}}, "density_of_states": {"method": "Our sums over the same levels, in r²SCAN without spin, by our plane-wave PAW DFT code, each broadened by exp(−x²/s²) with s = 0.15 eV, and counting both spins.", "known_error": "It wasn't checked against measurements. A measured Sommerfeld coefficient is larger than the bare one, by the electrons' coupling to vibrations and spins.", "at_the_fermi_level_per_ev_and_atom": 0.78}, "run_times": ["r²SCAN ground state and Kubo–Greenwood sums in our DFT code (100 atoms): 193 s on 16 vCPUs (AMD EPYC)."]}